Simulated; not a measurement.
{"material": "Pd3Tl2Se2", "space_group": "R-3m (166)", "method": "Plane-wave PAW DFT in our DFT code, on a perfect, fully ordered crystal, which may really be disordered, or stable only at another pressure or temperature. The main method, r²SCAN, relaxed it at 0 K within its space group, and searched its primitive cell for a lower electronic or magnetic state. Its Fermi surface is in r²SCAN, PBEsol, LAK (the meta-GGA of Lebeda, Aschebrock and Kümmel), HSE06 and r²SCAN with spin–orbit coupling, all from that structure and any moments, with no further search. Spin–orbit coupling is left out unless it's named. The interpolated bands were cut into sheets at a row of energies, for a thermal mean at 295 K, and Chambers's formula was summed over the electrons' semiclassical orbits on them, without magnetic breakdown. Except in any section on phonons, the scattering isn't calculated. Every state is assumed to have either the same mean free path λ or the same relaxation time, whose size then cancels from the weak-field Hall coefficient.", "definitions": "The Hall tensor R is that of E = (R B) × J, and is negative for electrons. Its mean is a third of its trace. The Hall density is 1/|eR|, from that mean, and counts the carriers only for a single round pocket. ρλ is the resistivity times an equal path, and its mean is that of the mean conductivity. The Hall mobility is the size of the mean R over the mean resistivity, so in an anisotropic metal it mixes directions. It's left out where the anisotropy is extreme, or puts it above the mobility for every choice of axes. The ballistic conductance is per area of the named plane. x lies along a, y in the plane of a and b, and z at right angles to both.", "tests": "Our tests, as shares of a Hall tensor's largest component (or of 0.5e-10 m³/C, if that is more), for assumed scattering: in the main method, finer meshes and sheets moved about 4,000 metals' tensors at 0 K by a median 0.3%, about one in 100 by over 10%, and the worst by 56%. Our own sum over the triangles stands in for the orbits where the usual sheets failed, where ρλ differs over tenfold between directions, or where the tensors at 0 and 295 K lie very far apart. In PBEsol, VASP with BoltzTraP2 repeated 131 cells of up to 8 atoms within a median 2.5% for equal paths and 5% for equal times, though a tenth were over about 20% off, and the worst 73%. The finer settings moved the mean transverse magnetoresistance at 100 T nm by a median 0.3% of itself and up to 20%, where it's over 0.001%. HSE06's k-mesh is twice as coarse as the others', and neither it nor the phonons' meshes were tested.", "lab_check": "Our Hall coefficients missed their lab check, which was fixed beforehand for equal paths. In 15 nonmagnetic compounds at room temperature, two of them silicides and none an aluminide, the main method's differed from the measured ones by a median 59%, with one sign wrong, and 5 of 14 elements' signs were wrong too. For equal times the compounds' differed by 57%, with no sign wrong. With the phonons' own scattering they differed by 39%, with no sign wrong, in the 14 that gave a value. Most of the measurements are of films or were read off figures, and three doubtful ones were left out. Other studies of three of our worst misses, which we looked for only afterwards, differ from those used by up to tenfold and lie nearer to ours, so these figures may overstate our errors up to twofold.", "doubts": ["Some of these results are doubtful; see the notes after them."], "with_the_phonons'_scattering": "Its phonons weren't calculated, so its stability is unchecked too.", "Hall_coefficient_at_295_K_for_assumed_scattering_1e-10_m3_C": {"r²SCAN": {"equal_mean_free_paths": {"field along a": -0.413, "field along c": -2.33, "mean": -1.05}, "equal_relaxation_times": {"field along a": -2.23, "field along c": -1.01, "mean": -1.82}}, "PBEsol": {"equal_mean_free_paths": {"field along a": 0.303, "field along c": -2.13, "mean": -0.51}, "equal_relaxation_times": {"field along a": -0.065, "field along c": 0.284, "mean": 0.052}}, "LAK": {"equal_mean_free_paths": {"field along a": -0.684, "field along c": -2.75, "mean": -1.37}, "equal_relaxation_times": {"field along a": -5.84, "field along c": -1.65, "mean": -4.44}}, "HSE06": {"equal_mean_free_paths": {"field along a": -2.61, "field along c": -5.71, "mean": -3.65}, "equal_relaxation_times": {"field along a": -6.0, "field along c": -6.63, "mean": -6.21}}, "r²SCAN with spin–orbit coupling": {"equal_mean_free_paths": {"field along a": 0.374, "field along c": -5.03, "mean": -1.43}, "equal_relaxation_times": {"field along a": -3.39, "field along c": -2.93, "mean": -3.23}}}, "its_mean_for_equal_paths": {"sign": "All 5 methods with a value have it negative, though they share that assumption.", "range_across_methods_1e-10_m3_C": 3.14, "as_percent_of_their_mean_size": 200.0, "equal_times_give_the_opposite_sign_in": ["PBEsol"]}, "from_that_mean": {"r²SCAN": {"sign": "as of electrons", "Hall_density_1e22_per_cm3": 5.93, "Hall_density_per_atom": 1.26, "Hall_mobility_for_each_nm_of_path_cm2_V_s": 0.466}, "LAK": {"sign": "as of electrons", "Hall_density_1e22_per_cm3": 4.55, "Hall_density_per_atom": 0.968, "Hall_mobility_for_each_nm_of_path_cm2_V_s": 0.573}, "HSE06": {"sign": "as of electrons", "Hall_density_1e22_per_cm3": 1.71, "Hall_density_per_atom": 0.364, "Hall_mobility_for_each_nm_of_path_cm2_V_s": 1.49}, "r²SCAN with spin–orbit coupling": {"sign": "as of electrons", "Hall_density_1e22_per_cm3": 4.37, "Hall_density_per_atom": 0.93, "Hall_mobility_for_each_nm_of_path_cm2_V_s": 0.546}}, "by_band_in_r²SCAN_for_equal_paths": {"about": "The bands near the Fermi level, upwards in energy, but for those with next to no part. Two that a screw axis sticks together on a face of the zone count as one.", "bands": [{"percent_of_the_conductivity": 4.2, "part_of_the_mean_Hall_coefficient_1e-10_m3_C": 1.0}, {"percent_of_the_conductivity": 43.1, "part_of_the_mean_Hall_coefficient_1e-10_m3_C": 6.91}, {"percent_of_the_conductivity": 50.9, "part_of_the_mean_Hall_coefficient_1e-10_m3_C": -7.99}, {"percent_of_the_conductivity": 1.5, "part_of_the_mean_Hall_coefficient_1e-10_m3_C": -0.717}, {"percent_of_the_conductivity": 0.3, "part_of_the_mean_Hall_coefficient_1e-10_m3_C": -0.254}]}, "magnetoresistance": {"about": "The rise of the resistivity in a field, in % and to no finer than 0.001, for equal paths. It depends only on the field times the path. A mean is over fields and currents along x, y and z. These values have no lab check.", "transverse_mean": {"r²SCAN": {"100 T nm": 2.9, "1000 T nm": 75.0}, "PBEsol": {"100 T nm": 2.7, "1000 T nm": 72.0}, "LAK": {"100 T nm": 3.0, "1000 T nm": 75.0}, "HSE06": {"100 T nm": 3.5, "1000 T nm": 90.0}, "r²SCAN with spin–orbit coupling": {"100 T nm": 2.4, "1000 T nm": 76.0}}, "longitudinal_mean": {"r²SCAN": {"100 T nm": 1.5, "1000 T nm": 30.0}, "PBEsol": {"100 T nm": 1.3, "1000 T nm": 28.0}, "LAK": {"100 T nm": 1.4, "1000 T nm": 27.0}, "HSE06": {"100 T nm": 2.0, "1000 T nm": 39.0}, "r²SCAN with spin–orbit coupling": {"100 T nm": 1.1, "1000 T nm": 27.0}}, "in_r²SCAN_at_100_T_nm": {"field along x": {"current along x": 1.4, "current along y": 2.4, "current along z": 3.5}, "field along y": {"current along x": 2.4, "current along y": 1.4, "current along z": 3.5}, "field along z": {"current along x": 2.9, "current along y": 2.9, "current along z": 1.7}}}, "Fermi_surface": {"r²SCAN": {"rho_lambda_1e-16_ohm_m2": {"along a": 21.8, "along c": 24.3, "mean": 22.6}, "mean_speed_1e5_m_s": 4.21, "ballistic_conductance_1e15_S_m2": {"(0001)": 0.327, "(10-10)": 0.341, "(11-20)": 0.345, "(10-11)": 0.325}}, "PBEsol": {"rho_lambda_1e-16_ohm_m2": {"along a": 21.2, "along c": 22.5, "mean": 21.6}, "mean_speed_1e5_m_s": 4.18, "ballistic_conductance_1e15_S_m2": {"(0001)": 0.349, "(10-10)": 0.352, "(11-20)": 0.358, "(10-11)": 0.34}}, "LAK": {"rho_lambda_1e-16_ohm_m2": {"along a": 23.1, "along c": 25.8, "mean": 24.0}, "mean_speed_1e5_m_s": 4.08, "ballistic_conductance_1e15_S_m2": {"(0001)": 0.307, "(10-10)": 0.322, "(11-20)": 0.325, "(10-11)": 0.306}}, "HSE06": {"rho_lambda_1e-16_ohm_m2": {"along a": 23.4, "along c": 27.2, "mean": 24.5}, "mean_speed_1e5_m_s": 5.23, "ballistic_conductance_1e15_S_m2": {"(0001)": 0.298, "(10-10)": 0.317, "(11-20)": 0.32, "(10-11)": 0.302}}, "r²SCAN with spin–orbit coupling": {"rho_lambda_1e-16_ohm_m2": {"along a": 24.6, "along c": 29.8, "mean": 26.1}, "mean_speed_1e5_m_s": 3.91, "ballistic_conductance_1e15_S_m2": {"(0001)": 0.275, "(10-10)": 0.298, "(11-20)": 0.302, "(10-11)": 0.286}}}, "at_0_K": {"Hall_coefficient_1e-10_m3_C": {"r²SCAN": {"equal_mean_free_paths": {"field along a": -0.585, "field along c": -3.49, "mean": -1.55}, "equal_relaxation_times": {"field along a": -2.17, "field along c": -0.655, "mean": -1.66}}}, "largest_change_of_a_component_with_finer_meshes_and_sheets_in_r²SCAN": {"equal_mean_free_paths": {"1e-10_m3_C": 0.003, "percent_of_the_largest_component": 0.1}, "equal_relaxation_times": {"1e-10_m3_C": 0.032, "percent_of_the_largest_component": 1.5}}}, "copper_calculated_likewise": {"Hall_coefficient_at_295_K_1e-10_m3_C": {"with_the_phonons'_scattering": {"r²SCAN": -0.399, "PBEsol": -0.389, "RPBE": -0.477}, "equal_mean_free_paths": {"r²SCAN": -0.357, "PBEsol": -0.358, "LAK": -0.35, "HSE06": -0.375}, "equal_relaxation_times": {"r²SCAN": -0.452, "PBEsol": -0.453, "LAK": -0.444, "HSE06": -0.472}}, "transverse_magnetoresistance_at_100_T_nm_percent": {"r²SCAN": 0.027, "PBEsol": 0.027, "LAK": 0.027, "HSE06": 0.028}}, "structure_in_r²SCAN": {"conventional_cell": {"lengths_A": [5.8533, 5.8533, 15.071], "angles_deg": [90.0, 90.0, 120.0]}, "primitive_vectors_A": [[2.9267, 1.6897, 5.0237], [-2.9267, 1.6897, 5.0237], [0.0, -3.3794, 5.0237]], "fractional_sites": [["Pd", 0.0, 0.0, 0.5], ["Pd", 0.5, 0.0, 0.0], ["Pd", 0.0, 0.5, 0.0], ["Tl", 0.0, 0.0, 0.0], ["Tl", 0.5, 0.5, 0.5], ["Se", 0.2854, 0.2854, 0.2854], ["Se", 0.7146, 0.7146, 0.7146]]}, "notes_on_the_results": {"doubts": ["In HSE06 the program warned of a possible lower state, with a gap or unpaired spins, though true metals can get that warning too. None was searched for.", "In r²SCAN its bands' parts of the mean Hall coefficient for equal paths nearly cancel, so unequal scattering could change even its sign."]}, "run_times": ["r²SCAN relaxation of the crystal, with a search for lower electronic states, in our DFT code (7 atoms): 129 s on 32 vCPUs (AMD EPYC).", "r²SCAN Fermi sheets at 295 K, with their orbits in a magnetic field, in our DFT code (7 atoms): 285 s on 16 vCPUs (AMD EPYC).", "r²SCAN Fermi sheets at 0 K, with their orbits in a magnetic field, in our DFT code, 2 runs (7 atoms): 59 to 123 s each on 16 vCPUs (Intel Xeon).", "PBEsol Fermi sheets at 295 K, with their orbits in a magnetic field, in our DFT code (7 atoms): 145 s on 16 vCPUs (AMD EPYC).", "LAK Fermi sheets at 295 K, with their orbits in a magnetic field, in our DFT code (7 atoms): 158 s on 16 vCPUs (AMD EPYC).", "HSE06 Fermi sheets at 295 K, with their orbits in a magnetic field, in our DFT code (7 atoms): 270 s on 16 vCPUs (Intel Xeon).", "r²SCAN with spin–orbit coupling Fermi sheets at 295 K, with their orbits in a magnetic field, in our DFT code (7 atoms): 140 s on 16 vCPUs (AMD EPYC)."]}